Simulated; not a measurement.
{"formula": "Ag2RhV2S6", "space_group": "P-1", "property": "refractive index and optical absorption", "method": {"name": "r²SCAN by independent particles, moved to HSE06's gap, without excitons, local fields, phonons or spin–orbit coupling", "program": "dft", "known_error": "We have no test on magnets, and in our tests on 54 other crystals with direct gaps over 1.2 eV, it missed the refractive index measured below the gap by 3% on average."}, "notes": ["HSE06 can open a false gap in a magnetic chalcogenide, pnictide or intermetallic compound of V, Cr, Fe, Co or Ni that is really a metal, or make a real gap far too wide: in one of our tests three times the measured one.", "The onsets share the error of HSE06's gap. In our tests on 44 magnetic insulators of 3d metals, HSE06 missed the measured gap, mostly an edge of absorption, by 0.7 eV on average, and was usually too wide.", "The remaining notes are on the crystal's structure and ground state.", "r²SCAN can choose the wrong magnetic order, or give one to a crystal that really has none."], "caution": "Some of these results are doubtful; see the notes after them.", "structure": {"cell": {"a": 5.783, "b": 5.862, "c": 7.416, "alpha": 77.59, "beta": 86.8, "gamma": 63.38}, "sites": [["Ag", "2i", 0.3134, 0.844, 0.5082], ["Rh", "1a", 0, 0, 0], ["V", "2i", 0.2836, 0.3341, 0.9956], ["S", "2i", 0.0298, 0.6026, 0.2047], ["S", "2i", 0.3247, 0.7204, 0.8338], ["S", "2i", 0.3578, 0.9326, 0.1849]], "relaxed_in": "r²SCAN", "starting_structure": "a calculated one from the Alexandria database"}, "values": {"refractive_index_at_long_wavelengths": 2.99, "electronic_permittivity": 8.91, "refractive_index_at_589_nm": 3.61, "refractive_index_at_589_nm_by_polarisation": {"nearly perpendicular to the ab plane": 3.14, "at 14° from b": 3.62, "at 40° from a": 4.01}, "birefringence_at_long_wavelengths": 0.281, "birefringence_at_589_nm": 0.868, "abbe_number": null, "onset_of_direct_absorption_at_1_per_μm_eV": 1.74, "onset_above_band_gap_eV": 0.09, "onset_of_direct_absorption_at_10_per_μm_eV": 2.22, "direct_absorption_at_589_nm_per_μm": 2.7, "efficiency_of_an_ideal_solar_cell_0.5_μm_thick_by_direct_absorption_percent": 25.4}, "ground_state": {"method": "r²SCAN", "program": "dft", "energy_above_hull_meV_per_atom": 21, "magnetic_order": "antiferromagnetic"}, "notes_on_the_results": {"notes": ["Every transition is moved up by 0.92 eV, which makes the least direct gap 1.73 eV, as in HSE06. The band gap in HSE06 is 1.65 eV, and without phonons nothing is absorbed between the two.", "The transition across r²SCAN's least direct gap is weak: its Kane energy 2|p|²/m is 0.04 eV, as a mean over polarisations. The first transition at that point whose mean Kane energy is 1 eV or more lies 1.77 eV higher.", "Some polarisation reaches 1 per μm at 1.73 eV, and at 1.90 eV all of them do, a spread of 0.18 eV. The first polarisation lies at 48° from b and the last at 33° from c, 24° apart.", "Up to 9 eV, the mean ε₂, smoothed by 0.1 eV, has a peak of 11 at 4.2 eV.", "Light of 589 nm lies above the direct gap, so the index there is the real part of a complex one, which we haven't tested and which can change fast with the wavelength. The mean index rises by 0.0846 from 656 to 486 nm, for an Abbe number of 31.0, which doesn't count, since the crystal absorbs at or near those wavelengths.", "Sunlight (AM1.5G) offers 24.0 mA/cm² above the band gap of 1.65 eV, of which a film 500 nm thick on a mirror, with no reflection at its front, absorbs 20.5 by direct transitions. With only the radiative loss of a perfect absorber with that gap, a film's efficiency would be 25.4%. That is as uncertain as the absorption near the edge.", "The shift exceeds the gap that it corrects, so the strength of the absorption near the edge is uncertain. Where that absorption is strong, the index is uncertain too, even at long wavelengths. In a magnet one shift for all transitions is crude, and those within an ion's own shell, which colour many such crystals, are missing.", "The remaining notes are on the crystal's structure and ground state.", "The crystal's relaxation began in space group C2/m with 11 atoms in the primitive cell, and didn't keep that symmetry.", "Against the structure on which the magnetic orders were first compared, the lowest one's relaxation strains the crystal by up to 4.3% and shifts atoms by up to 0.15 Å.", "Without a U, the gap in r²SCAN of a compound with moments on an open d shell can be several times too narrow."]}, "run_times": {"this_property": ["HSE06 single point with band energies (22 atoms, 24 k-points, bands at 8 k-points, spin-polarised): 49 s on 32 vCPUs (AMD EPYC).", "r²SCAN single point with independent-particle optics (22 atoms, 300 k-points, 232 bands, k·p interpolation between the k-points, spin-polarised): 2.8 min on 16 vCPUs (AMD EPYC).", "r²SCAN single point with independent-particle optics (22 atoms, 300 k-points, 1 k-point for the optics, 61 empty bands, spin-polarised): 4.5 min on 16 vCPUs (AMD EPYC).", "Together these used 2.4 vCPU-hours."]}}